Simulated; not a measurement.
{"formula": "GaSiTe3", "space_group": "C2/m", "property": "refractive index and optical absorption", "method": {"name": "r²SCAN+rVV10 by independent particles, moved to HSE06's gap, without excitons, local fields, phonons or spin–orbit coupling", "program": "dft", "known_error": "In our tests on 54 crystals with direct gaps over 1.2 eV, it missed the refractive index measured below the gap by 3% on average, while Abbe numbers were about a quarter too high, and absorption near the edge was often only half the measured."}, "notes": ["Local fields would lower the index and the absorption most for light polarised perpendicular to its chains. If p, d or f levels of Te form a band edge, spin–orbit coupling mixes them, which can brighten a weak or forbidden transition, though not one that parity forbids.", "Coordinates of k are in the reciprocal axes of the conventional cell."], "caution": "Some of these results are doubtful; see the notes after them.", "values": {"refractive_index_at_long_wavelengths": 3.19, "electronic_permittivity": 10.2, "refractive_index_at_589_nm": 3.72, "refractive_index_at_589_nm_by_polarisation": {"at 8° from a": 3.34, "nearly perpendicular to the ab plane": 3.89, "along b": 3.92}, "birefringence_at_long_wavelengths": 0.356, "birefringence_at_589_nm": 0.579, "abbe_number": null, "onset_of_direct_absorption_at_1_per_μm_eV": 1.58, "onset_above_band_gap_eV": 0.82, "onset_of_direct_absorption_at_10_per_μm_eV": 1.97, "direct_absorption_at_589_nm_per_μm": 11, "efficiency_of_an_ideal_solar_cell_0.5_μm_thick_by_direct_absorption_percent": 11.4}, "structure": {"cell": {"a": 15.158, "b": 3.913, "c": 10.508, "beta": 98.85}, "sites": [["Ga", "4i", 0.0742, 0, 0.4666], ["Si", "4i", 0.4118, 0, 0.198], ["Te", "4i", 0.135, 0, 0.9516], ["Te", "4i", 0.3229, 0, 0.3821], ["Te", "4i", 0.4222, 0, 0.7251]], "relaxed_in": "r²SCAN+rVV10", "starting_structure": "a calculated one from the Alexandria database"}, "ground_state": {"method": "r²SCAN+rVV10", "program": "dft", "energy_above_hull_meV_per_atom": 102, "magnetic_order": "none"}, "notes_on_the_results": {"notes": ["Every transition is moved up by 0.32 eV, which makes the least direct gap 1.34 eV, as in HSE06. The band gap in HSE06 is 0.76 eV, and without phonons nothing is absorbed between the two.", "The transition across r²SCAN+rVV10's least direct gap, at a point near k = (0.28, 0, −0.14), is forbidden or nearly so: its Kane energy 2|p|²/m is under 0.01 eV. The first transition at that point whose mean Kane energy is 1 eV or more lies 0.86 eV higher.", "The polarisations' onsets lie close together: their spread, from where one reaches 1 per μm to where all do, is 0.07 eV.", "Up to 8 eV, the mean ε₂, smoothed by 0.1 eV, has a peak of 15 at 4.6 eV.", "Light of 589 nm lies above the direct gap, so the index there is the real part of a complex one, which we haven't tested and which can change fast with the wavelength. The mean index rises by 0.0212 from 656 to 486 nm, for an Abbe number of 128.5, which doesn't count, since the crystal absorbs at or near those wavelengths.", "Sunlight (AM1.5G) offers 57.3 mA/cm² above the band gap of 0.76 eV, of which a film 500 nm thick on a mirror, with no reflection at its front, absorbs 27.0 by direct transitions. With only the radiative loss of a perfect absorber with that gap, a film's efficiency would be 11.4%. With so indirect a gap a real film also absorbs with a phonon's help, as silicon does, and could be far more efficient.", "Spin–orbit coupling, which is left out, narrows the band gap by 0.05 eV, but hardly changes the least direct one.", "The onsets share the error of HSE06's gap. In our tests on 27 semiconductors to which it gave under 1 eV, HSE06 missed the measured gap by 0.2 eV on average.", "The remaining notes are on the crystal's structure and ground state.", "Another structure of this formula, one built by analogy with a form of AlSiTe₃, in space group P-31m, lies 51 meV per atom below the crystal.", "In r²SCAN+rVV10, a gap as narrow as this crystal's is often half the real one, or less."]}, "run_times": {"this_property": ["HSE06 single point with band energies (10 atoms, 60 k-points, bands at 6 k-points): 25 s on 16 vCPUs (AMD EPYC).", "r²SCAN+rVV10 single point with independent-particle optics (10 atoms, 120 k-points, 60-point k-mesh for the optics, 119 bands, k·p interpolation between the k-points): 74 s on 4 vCPUs (AMD EPYC).", "r²SCAN+rVV10 single point with independent-particle optics (10 atoms, 120 k-points, 1 k-point for the optics, 17 empty bands): 12 s on 16 vCPUs (AMD EPYC).", "Together these used 15 vCPU-minutes."]}}